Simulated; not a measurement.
{"material": "amorphous SiO₂/largely crystalline HfO₂ with an oxide layer of 75% La and 25% Ac", "family": "dipole layers between amorphous silica and largely crystalline hafnia", "design": {"dopant": "Ac", "codopant": "La", "share": 75}, "added_cations_1e14_per_cm2": {"Ac": 1.81, "La": 5.44}, "method": "Learned potentials made this structure. NEP89 quenched the two films, and PET-MAD relaxed them, and then, with every mass set to 25 u, melted the middle of the stack at 5000 K, held it at 3200 K for 4.5 ps, cooled it to 1400 K in 9 ps and then to 100 K, and relaxed it. r²SCAN at 500 eV (PAW, Γ point, dipole correction) then relaxed it for up to 12 steps, towards 0.12 eV/Å. Atoms tagged 0 stayed where the potentials put them, and those tagged 2 moved as one body. The undoped stacks' and crystalline oxides' values were calculated beforehand in the DFT code, with the same PAW files. A threshold shift is the vacuum step of a blank, which is the same stack with a layer of HfO₂, less this stack's.", "check_against_measurements": "This method missed its check: for six elements, differences between mean shifts were 0.32 V off, where 0.25 was allowed and predicting no change gives 0.44. That supports a large change's direction, and not its size. The other quantities are unchecked. No measured shift was compared for Ac.", "limits": "There is no silicon channel, gate metal or fixed charge, and the layer was put at the interface by hand. The potentials have no explicit long-range electrostatics. PET-MAD's energies favour large dipoles more than r²SCAN's do, so it probably exaggerates differences between layers. The slab's free faces can set its gap. The melt's height is fixed by an assumed volume for each oxide, which the added thickness mostly repeats.", "note": "This is one small glass. Its step scatters from glass to glass by 0.6 to 1.2 V, depending on the layer, so only the mean of many is a prediction. A state's shares are as the DFT code divides it among the atoms, and another division would give other shares.", "zero_of_the_shifts": "The blank only adds HfO₂ to HfO₂, which should shift nothing, yet its vacuum step lies 0.26 ± 0.05 V from that of the stack with no layer, for an unknown cause. So the zero of these shifts is unsure by about that much, and those from the blank were mostly more negative than the measured ones.", "threshold_shift_of_all_cells_V": {"mean": -0.598, "standard_error": 0.068, "cells": 128, "mean_from_the_stack_with_no_layer": -0.333}, "r2SCAN": {"vacuum_step_hafnia_less_silica_eV": -0.584, "slab_gap_eV": 3.637, "highest_filled_state_shares": {"Si": 0.0, "O": 0.94, "Hf": 0.06, "La": 0.0, "Ac": 0.0}, "lowest_empty_state_shares": {"Si": 0.0, "O": 0.41, "Hf": 0.59, "La": 0.0, "Ac": 0.0}, "threshold_shift_V": -0.577, "largest_force_left_eV_per_angstrom": 0.087, "dopants": {"Ac": {"effective_coordination_number": 6.09, "oxygen_bond_angstrom": 2.562, "share_of_its_oxygens_on_Si": 0.47, "share_of_its_oxygens_on_Hf": 0.53}, "La": {"effective_coordination_number": 5.92, "oxygen_bond_angstrom": 2.455, "share_of_its_oxygens_on_Si": 0.43, "share_of_its_oxygens_on_Hf": 0.63}}, "Si_O_Si_bridges": 42, "oxygens_on_one_Si": 12, "O_O_bonds": 0}, "structure_from_the_learned_potentials": {"cell_angstrom": [10.5, 10.5, 30.0], "elements": "Si Si O O Si O Si O Si Si O O O O O O Si O O Si O O Si O O O O O Si O O O O Si O O Si Si O O Si O Si Si O O Si Si O O O O O O Si O O O O O O O Si O O Si O Si Si O O Si O O O O O O Hf O Hf O O O Hf O O O O O O O Hf O O Hf O O O Hf O Hf Hf Hf Hf O Hf O Hf Hf O Hf O O O O O Hf O O Hf Hf O O Hf Hf O O O O O O O O O Hf Hf O O O Hf O Hf Hf O O O La La O O La O La O O O La Ac O Ac O La O", "tags": "01010000111000011101111001001111111001100001110001010110001110011110111022211112211121111122122211112122122121122121211221212111121112221121111211111111111111111111", "positions_angstrom": [[4.026, 0.804, 6.211], [8.346, 3.168, 12.119], [7.85, 9.579, 5.365], [7.928, 5.583, 9.726], [6.425, 9.243, 6.123], [7.815, 1.216, 8.579], [9.622, 6.257, 6.041], [5.628, 2.714, 8.859], [4.873, 7.799, 10.787], [2.737, 2.405, 10.992], [9.014, 4.718, 12.05], [0.784, 2.546, 5.52], [5.471, 4.987, 5.572], [0.204, 5.222, 5.34], [9.85, 6.064, 7.659], [6.259, 7.584, 9.952], [6.825, 1.956, 9.688], [1.956, 9.498, 9.185], [6.724, 6.075, 7.633], [6.547, 6.179, 9.213], [10.37, 4.844, 9.993], [3.53, 3.609, 10.238], [9.112, 5.664, 10.734], [9.876, 7.841, 5.694], [8.093, 5.905, 5.531], [3.733, 7.524, 9.673], [2.8, 4.302, 5.46], [1.184, 4.244, 7.533], [8.835, 8.78, 11.354], [6.166, 0.86, 10.707], [1.433, 6.598, 9.039], [2.011, 1.65, 9.719], [7.448, 3.115, 13.412], [4.646, 3.965, 9.146], [5.426, 5.193, 9.794], [3.598, 0.368, 7.745], [8.024, 10.09, 8.489], [2.15, 7.955, 9.762], [4.88, 6.841, 12.096], [4.524, 2.376, 6.055], [1.084, 0.961, 5.824], [5.212, 10.276, 5.739], [9.383, 9.387, 5.935], [5.044, 0.315, 11.727], [9.47, 7.208, 11.116], [3.718, 1.262, 11.659], [1.238, 4.073, 5.921], [2.177, 0.593, 8.534], [4.113, 4.438, 7.712], [3.307, 5.247, 13.507], [6.049, 7.687, 5.724], [3.956, 7.662, 14.44], [2.629, 0.649, 5.343], [8.34, 9.411, 9.929], [4.847, 0.793, 14.765], [6.734, 9.429, 7.725], [9.28, 9.691, 7.54], [1.032, 0.646, 7.411], [7.612, 2.982, 10.656], [1.856, 3.106, 12.11], [1.845, 7.891, 11.363], [10.432, 10.447, 5.242], [4.257, 4.004, 6.155], [6.093, 0.549, 15.767], [7.736, 8.68, 12.499], [9.93, 0.663, 12.852], [10.014, 9.843, 11.87], [0.467, 5.274, 8.553], [4.499, 6.349, 13.614], [4.633, 9.323, 11.285], [0.824, 0.795, 13.695], [6.55, 6.152, 6.038], [5.498, 9.77, 23.946], [7.964, 8.351, 22.603], [2.949, 9.893, 24.059], [0.647, 4.975, 14.671], [5.656, 5.719, 14.591], [1.944, 10.248, 20.389], [2.877, 3.362, 18.266], [10.472, 9.921, 24.102], [9.8, 1.347, 23.749], [3.461, 0.089, 15.202], [0.22, 8.347, 22.067], [2.408, 1.307, 18.383], [9.567, 4.684, 23.616], [6.224, 5.082, 17.687], [0.674, 7.523, 13.887], [8.84, 6.502, 21.02], [2.027, 2.625, 20.361], [8.821, 6.759, 16.11], [3.06, 6.551, 23.987], [7.988, 4.499, 22.432], [10.211, 0.497, 15.766], [0.564, 3.01, 23.896], [8.433, 6.376, 24.077], [6.72, 9.955, 22.376], [6.065, 7.914, 17.6], [8.414, 8.135, 18.797], [5.416, 4.925, 21.912], [0.316, 6.656, 15.578], [5.528, 1.294, 22.14], [1.937, 6.394, 18.743], [4.203, 8.233, 23.497], [1.893, 3.006, 22.37], [3.65, 1.11, 20.206], [2.716, 8.26, 22.083], [1.605, 9.956, 22.453], [10.193, 1.028, 17.881], [4.255, 1.047, 23.75], [0.494, 1.102, 19.78], [3.622, 3.829, 16.519], [9.625, 8.026, 23.654], [0.373, 6.436, 23.958], [3.617, 5.134, 19.014], [2.794, 4.798, 22.142], [0.274, 1.225, 22.026], [5.781, 1.737, 24.758], [5.612, 4.598, 19.759], [6.734, 9.803, 20.348], [8.651, 2.956, 24.458], [6.929, 6.325, 22.56], [9.016, 4.564, 20.438], [8.039, 0.866, 23.028], [0.094, 4.446, 21.921], [4.323, 4.934, 23.651], [5.42, 8.327, 19.62], [0.774, 8.121, 18.558], [1.003, 6.463, 20.471], [3.575, 7.693, 18.806], [3.479, 3.011, 23.821], [8.634, 9.892, 16.41], [4.474, 10.171, 19.146], [1.19, 4.471, 18.078], [5.552, 6.763, 23.934], [2.733, 1.142, 22.228], [1.686, 6.46, 22.389], [9.919, 3.23, 17.588], [6.311, 6.503, 20.003], [6.011, 4.289, 24.438], [4.584, 2.728, 19.422], [7.74, 6.58, 17.792], [5.325, 8.266, 21.785], [9.933, 8.084, 20.06], [6.84, 2.804, 23.518], [9.08, 5.121, 18.455], [8.908, 0.374, 14.088], [5.431, 0.137, 13.308], [2.291, 3.064, 14.582], [4.421, 6.282, 16.642], [9.876, 2.833, 19.612], [9.666, 10.118, 20.104], [2.191, 9.225, 13.601], [8.184, 2.668, 16.892], [6.475, 3.455, 15.421], [7.28, 3.647, 20.089], [0.989, 9.529, 15.812], [4.612, 2.354, 14.457], [2.549, 9.554, 17.591], [1.299, 5.686, 12.342], [0.51, 2.432, 16.016], [7.769, 0.272, 18.372], [2.013, 6.779, 16.68], [7.309, 9.185, 14.702], [9.526, 2.035, 12.092]]}, "structure_after_r2SCAN": {"cell_angstrom": [10.5, 10.5, 30.0], "elements": "Si Si O O Si O Si O Si Si O O O O O O Si O O Si O O Si O O O O O Si O O O O Si O O Si Si O O Si O Si Si O O Si Si O O O O O O Si O O O O O O O Si O O Si O Si Si O O Si O O O O O O Hf O Hf O O O Hf O O O O O O O Hf O O Hf O O O Hf O Hf Hf Hf Hf O Hf O Hf Hf O Hf O O O O O Hf O O Hf Hf O O Hf Hf O O O O O O O O O Hf Hf O O O Hf O Hf Hf O O O La La O O La O La O O O La Ac O Ac O La O", "tags": "01010000111000011101111001001111111001100001110001010110001110011110111022211112211121111122122211112122122121122121211221212111121112221121111211111111111111111111", "positions_angstrom": [[4.026, 0.804, 6.211], [8.366, 3.173, 12.026], [7.85, 9.579, 5.365], [7.927, 5.618, 9.723], [6.425, 9.243, 6.123], [7.815, 1.216, 8.579], [9.622, 6.257, 6.041], [5.628, 2.714, 8.859], [4.854, 7.862, 10.628], [2.745, 2.412, 10.952], [9.022, 4.725, 12.021], [0.784, 2.546, 5.52], [5.471, 4.987, 5.572], [0.204, 5.222, 5.34], [9.85, 6.064, 7.659], [6.258, 7.637, 9.846], [6.84, 1.977, 9.672], [1.926, 9.507, 9.139], [6.724, 6.075, 7.633], [6.55, 6.196, 9.204], [10.358, 4.808, 9.962], [3.529, 3.62, 10.209], [9.123, 5.663, 10.705], [9.876, 7.841, 5.694], [8.093, 5.905, 5.531], [3.752, 7.585, 9.474], [2.8, 4.302, 5.46], [1.184, 4.244, 7.533], [8.893, 8.741, 11.289], [6.221, 0.898, 10.728], [1.435, 6.582, 9.035], [2.005, 1.65, 9.705], [7.437, 3.066, 13.288], [4.663, 3.975, 9.142], [5.434, 5.206, 9.786], [3.598, 0.368, 7.745], [8.024, 10.09, 8.489], [2.172, 7.968, 9.68], [4.858, 6.88, 11.909], [4.524, 2.376, 6.055], [1.084, 0.961, 5.824], [5.212, 10.276, 5.739], [9.383, 9.387, 5.935], [5.058, 0.323, 11.677], [9.565, 7.199, 11.021], [3.742, 1.291, 11.627], [1.238, 4.073, 5.921], [2.177, 0.593, 8.534], [4.113, 4.438, 7.712], [3.377, 5.209, 13.349], [6.049, 7.687, 5.724], [3.937, 7.654, 14.244], [2.629, 0.649, 5.343], [8.327, 9.384, 9.901], [4.865, 0.693, 14.709], [6.734, 9.429, 7.725], [9.28, 9.691, 7.54], [1.032, 0.646, 7.411], [7.634, 3.052, 10.561], [1.827, 3.103, 12.038], [1.959, 7.913, 11.282], [10.432, 10.447, 5.242], [4.257, 4.004, 6.155], [6.09, 0.449, 15.728], [7.809, 8.573, 12.429], [9.942, 0.658, 12.689], [10.066, 9.83, 11.728], [0.467, 5.274, 8.553], [4.522, 6.362, 13.42], [4.606, 9.383, 11.122], [0.845, 0.797, 13.513], [6.55, 6.152, 6.038], [5.466, 9.747, 23.621], [7.932, 8.328, 22.278], [2.916, 9.87, 23.734], [0.626, 5.06, 14.576], [5.731, 5.8, 14.37], [1.91, 10.243, 20.058], [2.873, 3.368, 18.008], [10.439, 9.898, 23.777], [9.768, 1.324, 23.424], [3.479, -0.024, 15.119], [0.199, 8.328, 21.751], [2.459, 1.315, 18.064], [9.535, 4.661, 23.291], [6.21, 5.068, 17.406], [0.644, 7.568, 13.679], [8.82, 6.483, 20.76], [2.012, 2.62, 20.042], [8.732, 6.902, 15.812], [3.027, 6.528, 23.662], [7.956, 4.476, 22.107], [10.211, 0.48, 15.548], [0.531, 2.987, 23.571], [8.401, 6.353, 23.752], [6.687, 9.932, 22.051], [6.041, 7.905, 17.281], [8.328, 8.103, 18.561], [5.392, 4.882, 21.592], [0.276, 6.775, 15.39], [5.496, 1.272, 21.815], [1.913, 6.378, 18.47], [4.171, 8.21, 23.172], [1.861, 2.983, 22.045], [3.638, 1.093, 19.894], [2.684, 8.237, 21.758], [1.572, 9.934, 22.128], [10.178, 1.067, 17.603], [4.223, 1.024, 23.425], [0.449, 1.101, 19.485], [3.658, 3.875, 16.285], [9.593, 8.003, 23.329], [0.341, 6.413, 23.633], [3.601, 5.129, 18.763], [2.761, 4.775, 21.818], [0.241, 1.216, 21.706], [5.748, 1.714, 24.433], [5.599, 4.576, 19.445], [6.717, 9.788, 20.042], [8.618, 2.933, 24.133], [6.897, 6.302, 22.235], [9.004, 4.565, 20.131], [8.007, 0.843, 22.703], [0.078, 4.421, 21.607], [4.29, 4.911, 23.326], [5.426, 8.312, 19.324], [0.693, 8.068, 18.25], [0.947, 6.436, 20.168], [3.566, 7.673, 18.55], [3.447, 2.988, 23.496], [8.667, 9.875, 16.228], [4.467, 10.15, 18.872], [1.189, 4.475, 17.793], [5.519, 6.74, 23.609], [2.701, 1.119, 21.904], [1.654, 6.438, 22.064], [9.916, 3.265, 17.293], [6.294, 6.478, 19.711], [5.979, 4.266, 24.113], [4.584, 2.716, 19.134], [7.704, 6.587, 17.504], [5.29, 8.244, 21.466], [9.874, 8.092, 19.758], [6.808, 2.781, 23.193], [9.084, 5.159, 18.147], [8.907, 0.342, 13.898], [5.422, 0.039, 13.241], [2.301, 3.081, 14.431], [4.384, 6.329, 16.394], [9.87, 2.854, 19.317], [9.633, 10.12, 19.802], [2.204, 9.243, 13.41], [8.158, 2.717, 16.641], [6.406, 3.501, 15.253], [7.276, 3.64, 19.767], [0.947, 9.479, 15.587], [4.608, 2.244, 14.378], [2.535, 9.53, 17.35], [1.318, 5.694, 12.222], [0.491, 2.44, 15.747], [7.672, 0.4, 18.07], [2.017, 6.822, 16.434], [7.344, 9.029, 14.621], [9.532, 2.03, 11.938]]}, "run_times": ["melt and quench of 2 cells with the learned potential PET-MAD, 64 runs (164 atoms): 1,995 to 6,386 s each on 4 vCPUs (AMD EPYC, Intel Xeon).", "r²SCAN relaxation, 128 runs (164 atoms): 280 to 3,078 s each on 16 vCPUs (AMD EPYC, Intel Xeon).", "HSE06 single point, 4 runs (164 atoms): 790 to 1,304 s each on 16 vCPUs (AMD EPYC, Intel Xeon)."]}